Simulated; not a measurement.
{"formula": "NiAsO3", "space_group": "P1", "property": "infrared spectrum", "method": {"name": "r²SCAN+U (U = 2.4 eV on Ni), from the harmonic vibrations at Γ and the Born charges, with those charges from Berry phases, and with the electronic permittivity in HSE06", "program": "dft", "known_error": "In our tests of r²SCAN on 200 measured infrared and Raman lines of 41 crystals, half of the frequencies were within 1.6% and nine in ten within 7%, soft ones worst, but no intensity was compared with a measurement; none of those tests was on a magnet."}, "notes": ["By symmetry, the optical modes are 27A, seen in both Raman and infrared spectra.", "Only a few kinds of bond are examined in naming a mode's motion, so it may also stretch others.", "The lines are at their harmonic, transverse frequencies. Stability away from Γ wasn't calculated. Intensities are areas, averaged over directions and for a mole of the formula as it's written. A relative one has the largest as 100. Only the main shares of the kinetic energy are given.", "The remaining notes are on the crystal's structure and ground state.", "In our tests on oxides of divalent Mn or Ni, the gap in r²SCAN with a U was mostly too narrow, by up to 1.8 eV.", "r²SCAN+U can choose the wrong magnetic order, or give one to a crystal that really has none."], "caution": "Some of these results are doubtful; see the notes after them.", "structure": {"cell": {"a": 4.609, "b": 5.269, "c": 5.251, "alpha": 100.73, "beta": 96.08, "gamma": 103.76}, "sites": [["Ni", "1a", 0, 0, 0], ["Ni", "1a", 0.0898, 0.3214, 0.5608], ["As", "1a", 0.4008, 0.868, 0.562], ["As", "1a", 0.6367, 0.4897, 0.1022], ["O", "1a", 0.1748, 0.7313, 0.7636], ["O", "1a", 0.2086, 1.0015, 0.3584], ["O", "1a", 0.3166, 0.2761, 0.8984], ["O", "1a", 0.446, 0.562, 0.3995], ["O", "1a", 0.7516, 0.0569, 0.6884], ["O", "1a", 0.8124, 0.2702, 0.2226]], "relaxed_in": "r²SCAN+U (U = 2.4 eV on Ni)", "starting_structure": "a calculated one from the Open Quantum Materials Database"}, "values": {"infrared_active_lines": 27, "strongest_line_cm-1": 693, "its_intensity_km_per_mol": 585, "total_intensity_km_per_mol": 3044, "highest_polar_longitudinal_frequency_cm-1": 918, "lines": [{"frequency_cm-1": 137, "symmetry": "A", "relative_intensity": 2, "raman_active": true, "kinetic_energy": "As 44%, O 31%, Ni 26%"}, {"frequency_cm-1": 153, "symmetry": "A", "relative_intensity": 1, "raman_active": true, "kinetic_energy": "O 46%, Ni 44%"}, {"frequency_cm-1": 159, "symmetry": "A", "relative_intensity": 3, "raman_active": true, "kinetic_energy": "Ni 52%, As 28%, O 20%"}, {"frequency_cm-1": 173, "symmetry": "A", "relative_intensity": 5, "raman_active": true, "kinetic_energy": "As 44%, O 37%, Ni 19%"}, {"frequency_cm-1": 187, "symmetry": "A", "relative_intensity": 7, "raman_active": true, "kinetic_energy": "O 44%, Ni 35%, As 21%"}, {"frequency_cm-1": 193, "symmetry": "A", "relative_intensity": 6, "raman_active": true, "kinetic_energy": "Ni 43%, O 40%, As 17%"}, {"frequency_cm-1": 212, "symmetry": "A", "relative_intensity": 3, "raman_active": true, "kinetic_energy": "O 47%, Ni 38%, As 15%"}, {"frequency_cm-1": 223, "symmetry": "A", "relative_intensity": 4, "raman_active": true, "kinetic_energy": "O 42%, As 38%, Ni 20%"}, {"frequency_cm-1": 246, "symmetry": "A", "relative_intensity": 8, "raman_active": true, "kinetic_energy": "Ni 53%, O 30%, As 17%"}, {"frequency_cm-1": 263, "symmetry": "A", "relative_intensity": 23, "raman_active": true, "kinetic_energy": "O 43%, Ni 39%, As 18%"}, {"frequency_cm-1": 275, "symmetry": "A", "relative_intensity": 2, "raman_active": true, "kinetic_energy": "Ni 42%, As 32%, O 26%"}, {"frequency_cm-1": 301, "symmetry": "A", "relative_intensity": 23, "raman_active": true, "kinetic_energy": "O 63%, Ni 20%, As 16%", "motion": "bends As₂O₆ groups"}, {"frequency_cm-1": 338, "symmetry": "A", "relative_intensity": 3, "raman_active": true, "kinetic_energy": "O 40%, As 30%, Ni 30%"}, {"frequency_cm-1": 352, "symmetry": "A", "relative_intensity": 3, "raman_active": true, "kinetic_energy": "O 72%", "motion": "bends As₂O₆ groups"}, {"frequency_cm-1": 374, "symmetry": "A", "relative_intensity": 13, "raman_active": true, "kinetic_energy": "O 80%, As 17%", "motion": "bends As₂O₆ groups"}, {"frequency_cm-1": 388, "symmetry": "A", "relative_intensity": 7, "raman_active": true, "kinetic_energy": "O 89%", "motion": "bends As₂O₆ groups"}, {"frequency_cm-1": 428, "symmetry": "A", "relative_intensity": 11, "raman_active": true, "kinetic_energy": "O 89%", "motion": "bends As₂O₆ groups"}, {"frequency_cm-1": 447, "symmetry": "A", "relative_intensity": 64, "raman_active": true, "kinetic_energy": "O 87%", "motion": "bends As₂O₆ groups"}, {"frequency_cm-1": 455, "symmetry": "A", "relative_intensity": 4, "raman_active": true, "kinetic_energy": "O 92%", "motion": "bends As₂O₆ groups"}, {"frequency_cm-1": 503, "symmetry": "A", "relative_intensity": 44, "raman_active": true, "kinetic_energy": "O 86%", "motion": "bends As₂O₆ groups"}, {"frequency_cm-1": 546, "symmetry": "A", "relative_intensity": 5, "raman_active": true, "kinetic_energy": "O 90%", "motion": "bends As₂O₆ groups"}, {"frequency_cm-1": 693, "symmetry": "A", "relative_intensity": 100, "raman_active": true, "kinetic_energy": "O 84%, As 16%", "motion": "stretches As–O antisymmetrically"}, {"frequency_cm-1": 703, "symmetry": "A", "relative_intensity": 71, "raman_active": true, "kinetic_energy": "O 89%", "motion": "stretches As–O"}, {"frequency_cm-1": 778, "symmetry": "A", "relative_intensity": 42, "raman_active": true, "kinetic_energy": "O 85%", "motion": "stretches As–O"}, {"frequency_cm-1": 809, "symmetry": "A", "relative_intensity": 4, "raman_active": true, "kinetic_energy": "O 93%", "motion": "stretches As–O"}, {"frequency_cm-1": 846, "symmetry": "A", "relative_intensity": 26, "raman_active": true, "kinetic_energy": "O 86%", "motion": "stretches As–O"}, {"frequency_cm-1": 863, "symmetry": "A", "relative_intensity": 36, "raman_active": true, "kinetic_energy": "O 87%", "motion": "stretches As–O"}]}, "ground_state": {"method": "r²SCAN+U", "program": "dft", "energy_above_hull_meV_per_atom": 55, "magnetic_order": "antiferromagnetic"}, "notes_on_the_results": {"notes": ["The field's k-mesh was a little too coarse. So HSE06's response is corrected by half of the change that PBEsol+U shows from that mesh to a converged one, since HSE06's electronic permittivity changed by about that share in our tests. Uncorrected, the mean electronic permittivity is 3.81. In our tests HSE06's electronic permittivity was 5% below the measured one in MnO, and 7 to 25% below PBEsol+U's in four oxides.", "The Born charges, as means over directions and each element's atoms, are 2.29 for Ni, 3.35 for As and −1.88 for O. A line's dipole needn't follow from the mean Born charges, since their principal values run from 1.79 to 4.54 for As and from −3.59 to −0.93 for O."]}, "run_times": {"this_property": ["r²SCAN+U finite-difference Γ-point phonons with their ground state (20 atoms, 40 k-points, spin-polarised): 70 min on 16 vCPUs (AMD EPYC).", "r²SCAN+U single point with Berry-phase polarisation, 33 runs (20 atoms, 75 k-points, spin-polarised): 3.3 to 14 min each on 4 vCPUs, summing to 3.2 h.", "r²SCAN+U single point with Berry-phase polarisation, 28 runs (20 atoms, 75 k-points, spin-polarised): 80 s to 2.6 min each on 16 vCPUs, summing to 53 min.", "HSE06 single point (20 atoms, 12 k-points, spin-polarised): 31 s on 16 vCPUs (AMD EPYC).", "HSE06 DFPT permittivity and Born charges with their ground state (20 atoms, 12 k-points, spin-polarised): 34 min on 16 vCPUs (AMD EPYC).", "PBEsol+U single point (20 atoms, 40 k-points, spin-polarised): 82 s on 4 vCPUs (AMD EPYC 7R43).", "PBEsol+U single point (20 atoms, 168 k-points, spin-polarised): 20 s on 16 vCPUs (AMD EPYC).", "PBEsol+U single point with band energies (20 atoms, 168 k-points, bands at 143 k-points, spin-polarised): 44 s on 16 vCPUs (AMD EPYC).", "PBEsol+U single point with band energies (20 atoms, 168 k-points, bands at 60 k-points, spin-polarised): 2.1 min on 4 vCPUs (Intel Xeon 6975P-C).", "PBEsol+U DFPT permittivity and Born charges with their ground state (20 atoms, 12 k-points, spin-polarised): 3.1 min on 4 vCPUs (AMD EPYC 9R45).", "PBEsol+U DFPT permittivity and Born charges with their ground state (20 atoms, 40 k-points, 256-point k-mesh for the field's response in a reduced basis, spin-polarised): 4.6 min on 32 vCPUs (Intel Xeon).", "Together these used 58 vCPU-hours."]}}